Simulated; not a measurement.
{"formula": "TiFe2Ni", "space_group": "P4/mmm", "property": "orbital make-up of the electronic states", "method": {"name": "r²SCAN, with Löwdin's projections of the states", "program": "our DFT code", "known_error": "In our tests on 61 crystals, our DFT code and VASP agreed within 0.05 eV on a centre and 1 point on a share nine times in ten, but another choice of orbitals often changes a share by 10 to 60% of itself, and typically moves a centre by 0.1 eV, or by 0.3 for an early metal's d and 0.7 for a metal's p."}, "notes": ["Our DFT code projects the states on free atoms' orbitals, made orthogonal by Löwdin's method, and our own script averages over energy, so counts and shares are approximate.", "A shell's centre is the mean energy of the middle 80% of its filled states, over all its element's atoms, and its marks are the means around their 10% and 90% points. Its count includes its share of the bonds, so a formally empty shell has one too.", "Energies are from the Fermi level, and states are counted down to −12 eV, or −17 for Ti 3d. A shell may have gaps between its marks, so its centre is a mean and needn't be a level. Weight in a distant band can pull a mark far out, and the centre too.", "Densities of states are of both spins, and are converged to about 5%, except beside narrow peaks and in dips. Those at the Fermi level are averaged over about 0.1 eV, so beside a steep edge they take in its tail.", "The rest of the states lies in shells that aren't named, such as most elements' outer s, or in no orbital, as between the atoms. Most metals' empty p shells aren't projected on, so their neighbours' counts and shares take in part of that weight.", "The remaining notes are on the crystal's structure and ground state.", "r²SCAN puts the magnetic metals Cr, Fe and Co too low in energy beside many of their compounds, so one that has been made can seem unstable, most of all where that element is among its competing phases.", "r²SCAN can give a metal moments that are too large, or that the real one lacks, and can choose the wrong order."], "values": {"filled_shells": {"Ti 3d": {"electrons_per_atom": 3.0, "centre_eV": -2.44, "lower_mark_eV": -4.5, "upper_mark_eV": -0.5}, "Fe 3d": {"electrons_per_atom": 6.8, "centre_eV": -2.56, "lower_mark_eV": -4.3, "upper_mark_eV": -0.7}, "Ni 3d": {"electrons_per_atom": 8.8, "centre_eV": -2.35, "lower_mark_eV": -3.8, "upper_mark_eV": -1.1}}, "states_at_the_fermi_level_per_eV_per_atom": 0.81, "mean_states_per_eV_per_atom_in_ranges_from_the_fermi_level": {"−1.5 to 0 eV": 1.11, "−0.3 to 0 eV": 0.85, "0 to 0.3 eV": 0.7, "0 to 1.5 eV": 0.87}, "shares_at_the_fermi_level_percent": {"Fe 3d": 58, "Ti 3d": 20, "Ni 3d": 15, "the rest": 7}, "states_at_the_fermi_level_per_eV_per_atom_of_its_element": {"Ti 3d": 0.65, "Fe 3d": 0.93, "Ni 3d": 0.5}}, "structure": {"cell": {"a": 3.577, "c": 3.811}, "sites": [["Ti", "1a", 0, 0, 0], ["Fe", "2e", 0, 0.5, 0.5], ["Ni", "1c", 0.5, 0.5, 0]], "relaxed_in": "r²SCAN", "starting_structure": "a calculated one from the Alexandria database"}, "ground_state": {"method": "r²SCAN", "program": "our DFT code", "energy_above_hull_meV_per_atom": 116, "magnetic_order": "ferrimagnetic"}, "notes_on_the_results": {"notes": ["Within 1.5 eV of the Fermi level the density of states, per eV and atom and averaged over about 0.1 eV, is highest (1.49) at −1.10 eV. Within 1.5 eV of the Fermi level it is lowest (0.52) at +0.55 eV."]}, "run_times": {"this_property": ["Our DFT code, r²SCAN single point with density of states (4 atoms, 900 k-points, 5,508-point k-mesh for the density of states, spin-polarised): 54 s on 4 vCPUs (Intel Xeon)."]}}